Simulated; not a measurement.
{"formula": "SrMg2As2", "space_group": "P-3m1", "property": "quasiparticle band gap", "method": {"name": "G₀W₀ from r²SCAN, without phonons or spin–orbit coupling, but for the values that name the coupling", "program": "dft", "known_error": "In our tests on 44 semiconductors without heavy atoms, none an oxide, G₀W₀ from r²SCAN missed the measured band gap by 0.15 eV on average, and was more often too wide."}, "notes": ["For the gap with spin–orbit coupling, each band edge is moved as the coupling moves it in r²SCAN.", "The DFT code gives the quasiparticle levels, and our own scripts extrapolate them in plane waves and k-points and interpolate them onto a denser mesh of k-points."], "structure": {"cell": {"a": 4.401, "c": 7.385}, "sites": [["Sr", "1a", 0, 0, 0], ["Mg", "2d", "1/3", "2/3", 0.3715], ["As", "2d", "1/3", "2/3", 0.738]], "relaxed_in": "r²SCAN+rVV10", "starting_structure": "a calculated one from the Materials Project"}, "values": {"band_gap_eV": 2.41, "gap_type": "indirect", "valence_top_at": "Γ", "conduction_bottom_at": "M", "least_direct_gap_eV": 2.76, "least_direct_gap_at": "Γ", "numerical_error_eV": 0.06, "quasiparticle_weight_at_valence_top": 0.77, "quasiparticle_weight_at_conduction_bottom": 0.79, "gap_between_the_same_states_in_r²SCAN_eV": 1.72, "gap_between_the_same_states_with_bare_exchange_eV": 6.8, "band_gap_with_spin_orbit_eV": 2.32, "least_direct_gap_with_spin_orbit_eV": 2.67}, "ground_state": {"method": "r²SCAN+rVV10", "program": "dft", "energy_above_hull_meV_per_atom": 0, "band_gap_eV": 1.7, "magnetic_order": "none"}, "notes_on_the_results": {"notes": ["G₀W₀ starts from r²SCAN without rVV10, whose gap on this structure is 1.72 eV.", "On 64 k-points, with the screening and the empty bands cut off at 100 eV, G₀W₀'s gap is an unconverged 2.19 eV. Extrapolating the mesh, from 32 and 64 points, changes that by +0.01 eV. Extrapolating the basis, by runs with harder PAW files and cutoffs of up to 260 eV on a coarser mesh, and by a remainder that is fitted to higher cutoffs in small cells, changes it by +0.22 eV. The numerical error is about ±0.06 eV, mostly from the basis."]}, "run_times": {"this_property": ["G₀W₀@r²SCAN quasiparticle energies with their ground state, 6 runs (5 atoms): from 7 s (2×2×2 k-mesh, 311 bands, 100 eV screening cutoff) to 42 s (2×2×2 k-mesh, 1,209 bands, 260 eV screening cutoff) on 4 vCPUs (AMD EPYC), summing to 1.7 min.", "r²SCAN+rVV10 single point with band energies (5 atoms, 75 k-points, bands at 9 k-points): 6 s on 4 vCPUs (AMD EPYC).", "r²SCAN single point, 2 runs (5 atoms): 6 s (75 k-points) and 7 s (375 k-points) on 4 vCPUs (AMD EPYC).", "r²SCAN single point with band energies, 2 runs (5 atoms, 75 k-points): 7 s (bands at 25 k-points) and 9 s (bands at 69 k-points) on 4 vCPUs (AMD EPYC).", "r²SCAN+SOC single point with band energies (5 atoms, 75 k-points, with a search for the band edges over many further k-points): 6 s on 16 vCPUs (AMD EPYC).", "Together these used 11 vCPU-minutes."]}}